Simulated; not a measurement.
{"fragment": "AlCl3", "formula": "AlCl3", "covered_by": "(Cp)*, 6 in the cell, or 3.0 a nm²", "abbreviations": {"Cp": "cyclopentadienyl, C5H5"}, "face": "Al₃Sc(111)", "about": "Part of a network of reactions for the thermal atomic layer deposition of Al3Sc on itself. The slab was cut from the crystal at rev-vdW-DF2's lattice (a = 4.094 Å), and is 7.3 Å thick, with its lowest 50% of atoms held and Al and Sc outermost. In rev-vdW-DF2 it had the lowest surface energy of 9 endings of 5 low-index faces that aren't polar, each in its smallest cell, at chemical potentials midway between those of the film's equilibria with its two neighbouring solids. In rev-vdW-DF2's tests of this slab with Cl, CO and an adatom, a finer k-mesh than the energies' moved an energy of adsorption by up to 0.03 eV (2.3%), a wider cell (where the site was the same) by 0.04 eV (2.8%), and more held layers by 0.11 eV (7.6%), where the percentages are of those energies' mean size.", "method": "Plane-wave PAW DFT in our DFT code. rev-vdW-DF2 made the structures and vibrations, from starts that learned potentials proposed, and r²SCAN+rVV10, optB88-vdW and RPBE are single points on those structures. optB88-vdW is close kin to rev-vdW-DF2, so their agreement shows little. RPBE has no dispersion, so it binds large fragments too weakly, to the slab and to each other. A star marks what is adsorbed. Energies are electronic, with no zero-point energy unless they say so. PET-MAD ran with D3 dispersion. The slab is Al84Sc28, with its lowest 56 atoms held, in a cell of 2.03 nm² by 25 Å, with a dipole correction. Its k-mesh is 2×2 shifted for structures and 2×2 shifted for energies, which are extrapolated from a Gaussian smearing of 0.2 eV. Each energy had a search for lower electronic states. rev-vdW-DF2's also tested for a magnet, and the other methods have spin only where it found one. In a bond or a structure the slab's atoms are marked (s) and the layer's (l), and z is from the slab's highest atom under the layer alone. Atoms count as bonded within 1.22 times the sum of their covalent radii plus 0.1 Å, and hollows of different stacking aren't told apart. Wavenumbers are with the slab held still, so by the reduced mass the stretch of a bond to one of its atoms is too low, by up to about half where that atom is much the lighter. The layer is held still too, so the stretch of a heavy atom's bond to one of its light atoms can be several times too low. The layer's copies are spectators, and whatever the equation names is added to them. Every structure has that same count, which stay whole on the slab but are arranged anew, and its energy is taken against the layer alone, as its own search arranged it, which needn't be the lowest way. What is added can squeeze the spectators into the rest of a small cell, which can cost more than on a wide face at this coverage. Only a metal atom that is added, bare or in a complex, may bond to spectators, and not if one of its ligands is their like. Any other bond to one counts as another species, and so as another step. Whether such a layer would form, or last at a process's temperature, isn't tested here.", "the_layer_alone_in_rev-vdW-DF2": {"copies_by_their_bonds": {"C to 1 Sc (×5)": 6}, "it_rebuilds_the_face": "It moves atoms of the slab by up to about 1.3 Å."}, "known_errors": ["Against 9 binding energies of H, O and small molecules on Ru, Rh and Ir, derived from measurements, the mean absolute error was 0.33 eV (29% of the mean size) in rev-vdW-DF2, 0.49 (43%) in r²SCAN+rVV10, 0.33 (29%) in optB88-vdW and 0.29 (25%) in RPBE. In rev-vdW-DF2, all of them were too strong. RPBE's error is mostly that of NH₃ and two alkanes, which it binds too weakly or not at all. In rev-vdW-DF2, 7 differences between them of over 0.2 eV (0.61 on average) were 25% off, and 100% had the right sign. So rev-vdW-DF2 missed our pass mark (0.2 eV and 25%, with differences under 50% off and 85% right in sign). Trends between faces are barely tested. No measured case had a halogen, a precursor or a large ligand, or was on Mo or a compound.", "In all 26 whole reactions that were checked against tabulated enthalpies (of metal halides, carbonyls and RuO₄), all four methods put the way from the gaseous precursor to the film too far uphill, by a mean 1.6 to 1.9 eV a molecule (47% to 57% of the mean size). Their spread doesn't show this error, and how it's shared among the steps is unknown.", "That check is of clean faces. Among spectators only two values were checked, water's binding among O on Ru and CO's barrier to burning among O on Rh (with 0.44 of a layer, against the measured 0.5), and the mean absolute error was 0.18 eV (20% of the mean size) in rev-vdW-DF2, 0.33 (37%) in r²SCAN+rVV10, 0.18 (21%) in optB88-vdW and 0.27 (30%) in RPBE. These are too few for a pass.", "A lower arrangement may exist. A fragment that is no step's reactant has seldom had such a start.", "Of 161 random states and tops on covered faces, a search twice as long from another seed found one lower by over 0.1 eV for 29 (18%), by 1.12 eV at most, and only a higher one for 25. It found one for 1 of the 2 that had none.", "In 14 random cases with no spin in the narrower cells, VASP's r²SCAN+rVV10 gave the saddles' heights over their two ends within 0.008 eV of this program's on average (1.0% of their mean size), and 0.04 eV at worst."], "search": "The learned potential PET-MAD relaxed 112 starts, and then 64 changes to the lowest. The starts brought the free molecule down onto the layer or into a hole in it, or took its poses from the clean face, so a lower form may lie behind a barrier. Some were set aside, as it broke up (2 starts); two spectators came within bonding distance (1 start); a spectator broke up (1 start). Another learned potential relaxed the lowest again. DFT relaxed 5 of the proposed structures.", "reaction": "AlCl3(g) → AlCl3*", "its_energy_eV": {"covered": {"rev-vdW-DF2": -1.43, "r²SCAN+rVV10": -1.49, "optB88-vdW": -1.58, "RPBE": -0.13, "range": "1.45 eV, 125% of their mean size (0.15 eV without RPBE)", "signs": "agree"}, "clean": {"rev-vdW-DF2": -1.8, "r²SCAN+rVV10": -1.85, "optB88-vdW": -1.84, "RPBE": -0.9}}, "rise_from_the_clean_face_eV": {"rev-vdW-DF2": 0.37, "r²SCAN+rVV10": 0.36, "optB88-vdW": 0.26, "RPBE": 0.77, "range": "0.51 eV, 116% of their mean size (0.11 eV without RPBE)", "signs": "agree"}, "entrance": "PET-MAD pressed the molecule through the layer onto the slab and lifted it off in several ways, and DFT relaxed only the highest point of the lowest one or two, with the height of its centre held and springs that keep its bonds from stretching far, which can raise it. A point whose layer then moved by over 0.8 Å is passed over, so the easiest way in may be lower. It lay 3.4 Å from the slab, and at -0.47 eV against the free molecule in rev-vdW-DF2. So no clear barrier over the gas was seen, but the potential may hide one further in. The layer moved by up to 0.3 Å in that relaxation, so a point further in may lie higher.", "in_rev-vdW-DF2": {"bonded": "Al to 1 Al and 1 Sc; Cl to 1 Sc", "bonded_on_the_clean_face": "Al to 2 Al and 1 Sc; Cl to 1 Al and 1 Sc; Cl to 1 Sc", "bonds_to_the_slab_Å": {"Al1–Al(s)": [2.79], "Al1–Sc(s)": [3.02], "Cl4–Sc(s)": [2.63]}, "own_bonds_Å": {"Al1–Cl2": 2.15, "Al1–Cl3": 2.17, "Al1–Cl4": 2.28}, "bader_charge_e": -0.86, "bader_charges_e": {"Al1": 1.58, "Cl2": -0.8, "Cl3": -0.81, "Cl4": -0.82}, "work_function_eV": {"the_layer_alone": 4.02, "with_it": 4.54}, "wavenumbers_cm-1": "56 65 73 98 102 133 144 166 215 316 430 464", "to_the_nearest_spectators_Å": ["Cl3–H(l) 2.64", "Cl4–H(l) 2.66", "Cl2–H(l) 2.67"], "structure_Å": "Al1 0.00 0.00 1.47; Cl2 -1.47 -0.71 2.87; Cl3 1.29 1.28 2.65; Cl4 1.44 -1.76 1.26; Sc(s) 1.01 -0.97 -1.21; Al(s) -1.20 0.95 -0.88; H(l) 0.26 3.37 1.42; H(l) 0.33 -4.18 1.40; H(l) -2.39 -2.82 1.52"}, "notes": ["Some of the clean face's values are from a cell of another width."], "notes_on_the_results": {"doubts": ["AlCl3*, with the layer, moves an atom of the slab by about 1.31 Å, so it doesn't simply lie on the face as that was cut."]}, "run_times": ["a search for a fragment's layers with the learned potential PET-MAD (192 atoms): 4,096 s on 16 vCPUs (AMD EPYC).", "anneals by molecular dynamics, and relaxations with a learned potential, and not DFT (172 atoms): 144 s on one shared H100.", "relaxations with a learned potential, and not DFT, 2 runs (172 to 176 atoms): 3 to 4 s each on one shared H100.", "rev-vdW-DF2 relaxation of a slab in our DFT code, 10 runs (172 to 176 atoms): 224 to 937 s each on 16 vCPUs (AMD EPYC, Intel Xeon).", "rev-vdW-DF2 single point on a slab in our DFT code, with a search for lower electronic states, 4 runs (172 to 176 atoms): 57 to 330 s each on 16 vCPUs (AMD EPYC, Intel Xeon).", "a search for a fragment's poses with the learned potential PET-MAD (116 atoms): 806 s on 16 vCPUs (Intel Xeon).", "a search for a fragment's poses among spectators with the learned potential PET-MAD (176 atoms): 4,577 s on 16 vCPUs (Intel Xeon).", "r²SCAN+rVV10 single point on a slab in our DFT code, with a search for lower electronic states, 3 runs (172 to 176 atoms): 101 to 156 s each on 16 vCPUs (AMD EPYC).", "optB88-vdW single point on a slab in our DFT code, with a search for lower electronic states, 3 runs (172 to 176 atoms): 47 to 140 s each on 16 vCPUs (AMD EPYC, Intel Xeon).", "RPBE single point on a slab in our DFT code, with a search for lower electronic states, 3 runs (172 to 176 atoms): 45 to 131 s each on 16 vCPUs (AMD EPYC, Intel Xeon).", "rev-vdW-DF2 force constants of an adsorbate by finite differences in our DFT code (176 atoms): 829 s on 16 vCPUs (Intel Xeon).", "rev-vdW-DF2 relaxation with a molecule's height held in our DFT code, with the learned potential PET-MAD choosing the steps, 2 runs (176 atoms): 116 to 140 s each on 16 vCPUs (AMD EPYC)."]}